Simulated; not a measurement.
{"formula": "Zr2Ni12P7", "space_group": "P-6", "property": "plasma frequency and Fermi velocity", "method": {"name": "r²SCAN", "program": "The DFT code and BoltzTraP2 26.3.1", "known_error": "In our tests on 28 metals, its plasma frequencies missed the measured ones by 13% in the median and were mostly too high, most of all in the magnets Fe and FeSn, at 1.7 and 2.6 times the measured."}, "notes": ["BoltzTraP2 interpolated the bands from 280 irreducible k-points. The sums over the Fermi surface are at 300 K, without spin–orbit coupling. The plasma frequency is Drude's, unscreened. All electrons are taken to have one mean free path λ, which isn't calculated. Correlations that make electrons heavier are left out."], "values": {"plasma_frequency_eV": 1.55, "rms_fermi_velocity_1e5_m_per_s": 1.77, "resistivity_times_mean_free_path_1e-16_ohm_m2": 39.8, "lowest_plasma_frequency_eV": 1.25, "highest_plasma_frequency_eV": 2.02, "resistivity_times_mean_free_path_along_best_axis_1e-16_ohm_m2": 23.8, "resistivity_times_mean_free_path_along_worst_axis_1e-16_ohm_m2": 59.8}, "structure": {"cell": {"a": 8.934, "c": 3.571}, "sites": [["Zr", "1a", 0, 0, 0], ["Zr", "1d", "1/3", "2/3", 0.5], ["Ni", "3j", 0.1001, 0.395, 0], ["Ni", "3j", 0.3903, 0.214, 0], ["Ni", "3k", 0.0539, 0.7685, 0.5], ["Ni", "3k", 0.5392, 0.1144, 0.5], ["P", "1e", "2/3", "1/3", 0], ["P", "3j", 0.0791, 0.6276, 0], ["P", "3k", 0.2568, 0.0422, 0.5]], "relaxed_in": "r²SCAN", "starting_structure": "a measured one from the Crystallography Open Database"}, "ground_state": {"method": "r²SCAN", "program": "dft", "energy_above_hull_meV_per_atom": 1, "magnetic_order": "none"}, "notes_on_the_results": {"notes": ["The plasma frequency is 1.25 eV in the ab plane and 2.02 along c, with a root mean square of 1.55.", "The resistivity times λ is 59.8 × 10⁻¹⁶ Ω m² in the ab plane and 23.8 along c, with a harmonic mean of 39.8."]}, "run_times": {"this_property": ["r²SCAN single point with band energies, 5 runs (21 atoms, 275 k-points): from 19 s (bands at 42 k-points) to 1.9 min (bands at 320 k-points) on 16 vCPUs, summing to 4.5 min.", "BoltzTraP2, band interpolation and Boltzmann transport, 3 runs (21 atoms, 7 bands): from 3 s (42 irreducible k-points) to 3 s (280 irreducible k-points) on 4 vCPUs (Intel Xeon), summing to 9 s.", "Together these used 73 vCPU-minutes."]}}